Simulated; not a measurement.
{"formula": "C10H12N2TeI8", "space_group": "C2/c", "property": "a calculation that gave no result", "of": {"calculation": "the study of a defect", "settings": {"put": "vacancy", "on": "H", "light": true}}, "method": {"name": "the study of a defect, for the crystal as relaxed in r²SCAN+rVV10", "program": "VASP 6.6.1"}, "notes": ["The remaining notes are on the crystal's structure and ground state.", "The gap in r²SCAN+rVV10 is typically 20 to 30% too narrow, by our tests.", "With spin–orbit coupling a gap in r²SCAN+rVV10 is usually too narrow, so it needn't be nearer the real one than the gap without."], "caution": "The crystal's structure or ground state is in some doubt; see the notes after the results.", "structure": {"cell": {"a": 18.178, "b": 10.012, "c": 14.674, "beta": 107.21}, "sites": [["C", "8f", 0.0534, 0.1934, 0.1163], ["C", "8f", 0.0929, 0.0751, 0.1422], ["C", "8f", 0.1691, 0.3065, 0.124], ["C", "8f", 0.1724, 0.0738, 0.1601], ["C", "8f", 0.2109, 0.1905, 0.1505], ["H", "8f", -0.0083, 0.2037, 0.1014], ["H", "8f", 0.0632, 0.3924, 0.0905], ["H", "8f", 0.0613, -0.0143, 0.1483], ["H", "8f", 0.1939, 0.4019, 0.1144], ["H", "8f", 0.2041, -0.0186, 0.1806], ["H", "8f", 0.2274, 0.3077, 0.8372], ["N", "8f", 0.0925, 0.3044, 0.1085], ["Te", "4e", 0, 0.6688, 0.25], ["I", "8f", 0.0917, 0.3288, 0.615], ["I", "8f", 0.1, 0.4664, 0.3583], ["I", "8f", 0.1037, 0.1193, 0.8735], ["I", "8f", 0.2041, 0.1416, 0.4522]], "relaxed_in": "r²SCAN+rVV10", "starting_structure": "a measured one from the Crystallography Open Database"}, "ground_state": {"method": "r²SCAN+rVV10", "program": "our DFT code", "energy_above_hull_meV_per_atom": 137, "magnetic_order": "none"}, "notes_on_the_results": {"notes": ["It was stopped before it finished.", "The remaining notes are on the crystal's structure and ground state.", "The ground state's band edges weren't searched for again with spin–orbit coupling, so its gap with that may be too wide."]}, "run_times": {"this_calculation": ["Our DFT code, r²SCAN single point, 2 runs (66 atoms): 12 s (15 k-points) and 19 s (30 k-points) on 16 vCPUs.", "Our DFT code, r²SCAN single point with band energies, 3 runs (66 atoms): from 15 s (18 k-points, bands at 4 k-points) to 31 s (15 k-points, bands at 45 k-points) on 16 vCPUs (AMD EPYC), summing to 67 s.", "Our DFT code, HSE06 single point with band energies (66 atoms, 4 k-points, bands at 3 k-points): 11 min on 32 vCPUs (Intel Xeon).", "Our DFT code, r²SCAN DFPT Γ-point phonons, permittivity and Born charges with their ground state, unfinished (66 atoms, 18 k-points): 5.0 h on 16 vCPUs (Intel Xeon).", "Together these used 86 vCPU-hours."]}}